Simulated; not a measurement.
{"film": "amorphous SrTiO₃", "guest": "W", "method": "Plane-wave PAW DFT in our DFT code, at Γ, in fixed periodic cells with one added atom of the guest. Many starts were proposed by a learned potential, and r²SCAN found every structure here, with a cutoff of 330 eV, coarse grids and a held total spin. Energies are single points at those structures, with a free spin and the program's search for lower electronic states, in r²SCAN, r²SCAN+rVV10 and PBEsol at 570 eV, and in HSE06 and DD-PBE0 at 510 eV. (The cutoffs are smooth, and the program's warnings quote their upper ends, 10% higher.) Another method may prefer another site, spin or path than r²SCAN's. DD-PBE0 is PBE0 with 1/ε∞ of exact exchange, here 0.26. A full shell with a wide gap was tested for a magnetic state only in r²SCAN. There is no spin–orbit coupling, and no thermal or zero-point term. A cell's highest filled and lowest empty Kohn–Sham levels are given where they lie at the guest, shifted for its images, which can put them outside the gap.", "cells": "The film is modelled by 6 periodic cells, with no surface, which were chosen from 8 for a low energy and a wide gap. First the learned potential PET-MAD-S 1.6 quenched them from the melt at a median rate of about 60 K/ps, with springs to keep hot anions from pairing. r²SCAN, in an earlier build of our DFT code, then aged each by keeping whichever of over 100 local disturbances lowered it, and r²SCAN+rVV10 relaxed it to zero stress. This record uses 2 of them.", "check_against_measurements": "We found no measured energy of solution or charge level to check these against. Ten ions' bonds in silica, two silicate glasses and As₂Se₃ were a mean of 3.7% from those in X-ray absorption, and mostly too long, which missed our mark of 3%. The measured ions have compensating charges nearby, which these lack, and six are in a glass of another composition.", "known_errors": "Cells scatter by a median 0.14 eV, and in 10 trials another seed's first search moved the stablest energy by a mean of 0.15 eV (each about 6% of a typical one), and at worst by 0.65 eV. In cells four times as large, 9 energies at charge +1 moved by a mean of 0.02 eV (about 1%), 16 at +2 by 0.10 eV (2%), and 10 at higher charges by 0.25 eV (5%), and at worst by 0.53 eV. About a tenth of charged sites have a potential that is centred away from the guest, and can be further off. VASP's r²SCAN, at the same structures, differed from 21 energies of solution by a mean of 0.04 eV (1.5%). A search twice as hard found a site over 0.1 eV lower for 16 of 81 charges, and ended that much higher for 3. Real films have rarer and deeper sites, and other defects, than a few small cells do, and their density may differ.", "film_alone": {"atoms_in_a_cell": {"O": 63, "Sr": 21, "Ti": 21}, "density_g_per_cm3": 4.22, "r²SCAN_permittivity_at_Γ_as_a_median_of_three_cells": {"static": 15.32, "optical": 3.8}, "gap_at_Γ_eV": {"r²SCAN": 3.57, "r²SCAN+rVV10": 3.56, "PBEsol": 3.17, "HSE06": 4.8, "DD-PBE0": 5.67}}, "definitions": "An energy of solution is that of moving one atom from its own crystal (bcc W, relaxed in each semilocal method on a dense mesh), or from the vacuum, to the lowest site found in a cell. Any electrons go to or from the middle of that method's gap. A real contact sets another Fermi level, and each eV higher adds the charge × 1 eV, so a negative energy needn't mean that the metal dissolves. A charge is the whole cell's, and needn't be the guest's oxidation state. Its images are corrected by Kumagai and Oba's scheme. Charges from 0 to +6 were tried. A learned potential relaxed over 100 starts in a cell, in its voids and its bonds, and at each charge r²SCAN relaxed the lowest few and some others. In cell 1 r²SCAN also started from low sites found there for Mo and Ru. In cell 2 r²SCAN also started from low sites found there for Ta, Ni and Co. The guest replaces no atom, so a slow reaction with the film could end lower. A charge has values only if r²SCAN leaves no loose electron, hole or spin in the film in at least half of the cells, though the film's own bonds may take up or give a pair of electrons. A level under 0 or over the gap lies in a band. Two of the film's atoms count as bonded up to 0.33 Å over their covalent radii's sum, unless both are Si, Ge, B or P and they share two or more N, O or C neighbours. A bond is listed as broken or made only if their distance also changes by over 0.5 Å, and a metal's contacts with metals, Si or Ge aren't listed.", "stablest_charge_at_mid-gap": {"r²SCAN": "+6", "r²SCAN+rVV10": "+6", "PBEsol": "+6", "HSE06": "+6", "DD-PBE0": "+6"}, "its_mean_energy_of_solution_eV": {"from_its_crystal": {"r²SCAN": -2.73, "r²SCAN+rVV10": -2.78, "PBEsol": -2.24}, "from_the_free_atom": {"r²SCAN": -10.65, "r²SCAN+rVV10": -11.13, "PBEsol": -11.39, "HSE06": -10.81, "DD-PBE0": -10.89}}, "references'_moments_μB": {"the_free_atom": 6.0}, "mean_charge_levels_over_the_valence_edge_eV": {"r²SCAN": {"+6/+5": 2.26, "+5/0": 2.84}, "r²SCAN+rVV10": {"+6/+5": 2.25, "+5/0": 2.83}, "PBEsol": {"+6/+5": 2.04, "+5/0": 2.49}, "HSE06": {"+6/+5": 2.95, "+5/0": 3.59}, "DD-PBE0": {"+6/+5": 3.39, "+5/0": 4.05}}, "methods_agree_on": {"the_stablest_charge": true, "the_sign_from_its_crystal": true, "the_sign_from_the_free_atom": true}, "by_charge": {"0": {"mean_from_its_crystal_eV": {"r²SCAN": 3.04, "r²SCAN+rVV10": 2.95, "PBEsol": 2.73}, "mean_from_the_free_atom_eV": {"r²SCAN": -4.89, "r²SCAN+rVV10": -5.4, "PBEsol": -6.42, "HSE06": -4.31, "DD-PBE0": -4.27}, "r²SCAN_lowest_sites": {"cell 1": {"from_its_crystal_eV": 2.64, "film's_bonds_changed": {"broken": {"Ti–O": 5, "Sr–O": 4}, "made": {"Sr–O": 6, "Ti–O": 3}}, "neighbours_Å": "O 1.92, O 1.97, O 2.02, O 2.13, Ti 2.37, O 2.79", "guest's_Bader_charge_e": 1.28, "cell's_moment_μB": 0, "highest_filled_level": {"over_the_film's_valence_edge_eV": 2.4, "share_on_the_guest": 0.33}, "atoms_within_3.6_Å_of_the_guest_xyz": "O 1.51 -0.27 -1.15; O -1.16 0.97 1.25; O -1.40 -0.01 -1.46; O 1.30 0.23 1.67; Ti 0.06 -2.21 0.84; O 1.83 2.10 -0.18; Ti -1.39 -1.92 -1.56; Ti -1.60 -0.54 2.39; O 1.90 -2.51 0.62; Ti 2.98 0.90 1.38; Ti 2.62 1.16 -1.88; O -1.08 -3.26 -0.23; O -0.73 -2.26 2.55; Sr -3.36 0.92 -0.10; Ti 0.63 3.37 -0.70"}, "cell 2": {"from_its_crystal_eV": 3.43, "film's_bonds_changed": {"broken": {"Sr–O": 1, "Ti–O": 1}, "made": {"Sr–O": 1}}, "neighbours_Å": "O 1.96, O 2.06, O 2.06, O 2.10, O 2.12, Ti 2.49", "guest's_Bader_charge_e": 1.57, "cell's_moment_μB": 0, "highest_filled_level": {"over_the_film's_valence_edge_eV": 2.8, "share_on_the_guest": 0.29}, "atoms_within_3.6_Å_of_the_guest_xyz": "O -1.72 -0.91 -0.20; O 0.75 -1.68 -0.92; O 1.67 -0.26 1.17; O -0.38 1.57 1.34; O 0.77 1.29 -1.50; Ti -2.11 0.44 1.26; Ti 0.31 -0.74 2.52; Ti 1.02 -0.45 -2.47; O -2.82 1.59 -0.21; Sr -0.37 3.33 -0.26; O -1.63 -0.60 2.92; Sr -1.11 -3.28 0.17"}}}, "+1": {"mean_from_its_crystal_eV": {"r²SCAN": 2.11, "r²SCAN+rVV10": 2.03, "PBEsol": 1.96}, "mean_from_the_free_atom_eV": {"r²SCAN": -5.82, "r²SCAN+rVV10": -6.32, "PBEsol": -7.18, "HSE06": -5.38, "DD-PBE0": -5.37}, "r²SCAN_lowest_sites": {"cell 1": {"from_its_crystal_eV": 1.89, "charge_correction_in_that_eV": 0.11, "film's_bonds_changed": {"broken": {"Ti–O": 5, "Sr–O": 4}, "made": {"Sr–O": 5, "Ti–O": 3}}, "neighbours_Å": "O 1.88, O 1.94, O 1.99, O 2.12, Ti 2.45, O 2.61", "guest's_Bader_charge_e": 1.53, "cell's_moment_μB": 1.0, "guest's_Hirshfeld_moment_μB": 0.44, "highest_filled_level": {"over_the_film's_valence_edge_eV": 1.59, "share_on_the_guest": 0.29}, "lowest_empty_level": {"over_the_film's_valence_edge_eV": 2.58, "share_on_the_guest": 0.31}, "atoms_within_3.6_Å_of_the_guest_xyz": "O 1.49 -0.33 -1.10; O -1.18 0.96 1.21; O -1.41 -0.01 -1.41; O 1.25 0.19 1.70; Ti 0.02 -2.29 0.87; O 1.64 2.02 -0.19; Ti -1.42 -1.93 -1.57; Ti -1.62 -0.51 2.43; O 1.82 -2.52 0.63; Ti 2.93 0.87 1.41; Ti 2.56 1.17 -1.87; O -1.14 -3.25 -0.21; O -0.78 -2.24 2.55; Ti 0.54 3.39 -0.65; Sr -3.42 0.96 -0.10"}, "cell 2": {"from_its_crystal_eV": 2.32, "charge_correction_in_that_eV": 0.12, "film's_bonds_changed": {"broken": {"Sr–O": 1, "Ti–O": 1}, "made": {"Sr–O": 1}}, "neighbours_Å": "O 1.89, O 2.03, O 2.05, O 2.08, O 2.17", "guest's_Bader_charge_e": 1.72, "cell's_moment_μB": 1.0, "guest's_Hirshfeld_moment_μB": 0.43, "highest_filled_level": {"over_the_film's_valence_edge_eV": 2.32, "share_on_the_guest": 0.32}, "atoms_within_3.6_Å_of_the_guest_xyz": "O -1.69 -0.83 -0.13; O 0.77 -1.62 -0.95; O 1.70 -0.17 1.14; O -0.46 1.55 1.31; O 0.89 1.31 -1.49; Ti 0.34 -0.70 2.49; Ti -2.21 0.54 1.34; Ti 1.10 -0.39 -2.46; O -2.86 1.62 -0.15; O -1.61 -0.56 2.92; Sr -0.29 3.37 -0.25; Sr -1.05 -3.27 0.23"}}}, "+2": {"mean_from_its_crystal_eV": {"r²SCAN": 1.14, "r²SCAN+rVV10": 1.06, "PBEsol": 1.38}, "mean_from_the_free_atom_eV": {"r²SCAN": -6.79, "r²SCAN+rVV10": -7.3, "PBEsol": -7.77, "HSE06": -6.56, "DD-PBE0": -6.58}, "r²SCAN_lowest_sites": {"cell 1": {"from_its_crystal_eV": 0.73, "charge_correction_in_that_eV": 0.28, "film's_bonds_changed": {"broken": {"Sr–O": 46, "Ti–O": 14}, "made": {"Sr–O": 40, "Ti–O": 15}}, "neighbours_Å": "O 1.92, O 1.98, O 2.03, O 2.08, O 2.11, O 2.12, Ti 2.53", "guest's_Bader_charge_e": 2.36, "cell's_moment_μB": 0.0, "guest's_Hirshfeld_moment_μB": 0.62, "atoms_within_3.6_Å_of_the_guest_xyz": "O 0.16 1.82 0.60; O -1.30 0.31 -1.46; O 1.45 -0.48 1.34; O -0.14 -2.06 -0.29; O -1.44 -0.43 1.48; O 1.39 0.39 -1.56; Ti 1.43 -1.61 -1.33; Sr -2.52 -1.92 -1.10; Ti -1.18 0.36 3.18; Sr -1.11 3.13 -0.93; Sr 1.93 1.68 2.31; Ti 0.67 0.60 -3.40; O 3.02 -1.87 -0.30"}, "cell 2": {"from_its_crystal_eV": 1.54, "charge_correction_in_that_eV": 0.44, "film's_bonds_changed": {"broken": {"Sr–O": 1, "Ti–O": 1}, "made": {"Sr–O": 1}}, "neighbours_Å": "O 1.82, O 1.97, O 2.03, O 2.05, O 2.19, Ti 2.59", "guest's_Bader_charge_e": 1.89, "cell's_moment_μB": 0, "highest_filled_level": {"over_the_film's_valence_edge_eV": 1.97, "share_on_the_guest": 0.36}, "atoms_within_3.6_Å_of_the_guest_xyz": "O -1.70 -0.65 -0.07; O 0.77 -1.55 -0.94; O 1.67 -0.03 1.15; O -0.61 1.47 1.30; O 0.91 1.35 -1.46; Ti 0.29 -0.61 2.50; Ti 1.08 -0.33 -2.47; Ti -2.42 0.72 1.45; Sr -0.29 3.39 -0.21; Sr -1.05 -3.25 0.29; O -3.01 1.69 -0.06; O -1.68 -0.46 2.98"}}}, "+4": {"mean_from_its_crystal_eV": {"r²SCAN": -0.99, "r²SCAN+rVV10": -1.06, "PBEsol": -0.66}, "mean_from_the_free_atom_eV": {"r²SCAN": -8.92, "r²SCAN+rVV10": -9.41, "PBEsol": -9.81, "HSE06": -8.92, "DD-PBE0": -8.98}, "r²SCAN_lowest_sites": {"cell 1": {"from_its_crystal_eV": -1.71, "charge_correction_in_that_eV": 1.0, "film's_bonds_changed": {"broken": {"Sr–O": 46, "Ti–O": 14}, "made": {"Sr–O": 40, "Ti–O": 16}}, "neighbours_Å": "O 1.86, O 1.91, O 1.98, O 1.99, O 2.08, O 2.14, Ti 2.54", "guest's_Bader_charge_e": 2.64, "cell's_moment_μB": 0, "highest_filled_level": {"over_the_film's_valence_edge_eV": 1.93, "share_on_the_guest": 0.31}, "atoms_within_3.6_Å_of_the_guest_xyz": "O -1.20 0.27 -1.39; O 0.13 1.77 0.71; O 1.61 -0.46 1.06; O -1.27 -0.45 1.46; O -0.03 -2.07 -0.27; O 1.49 0.43 -1.47; Ti 1.57 -1.58 -1.22; Sr -2.44 -2.01 -1.12; Ti -1.06 0.38 3.18; Sr -1.02 3.15 -0.89; Sr 2.04 1.66 2.29; Ti 0.80 0.58 -3.35; O 1.06 -1.47 -3.10"}, "cell 2": {"from_its_crystal_eV": -0.27, "charge_correction_in_that_eV": 1.39, "film's_bonds_changed": {"broken": {"Sr–O": 12, "Ti–O": 7}, "made": {"Sr–O": 13, "Ti–O": 6}}, "neighbours_Å": "O 1.75, O 1.96, O 2.01, O 2.04, O 2.04, O 2.16", "guest's_Bader_charge_e": 2.75, "cell's_moment_μB": 2.0, "guest's_Hirshfeld_moment_μB": 0.69, "atoms_within_3.6_Å_of_the_guest_xyz": "O -1.31 -0.15 -1.16; O 1.25 -1.13 -1.00; O -1.10 -1.05 1.31; O -0.42 1.27 1.53; O 0.98 1.27 -1.27; O 1.55 -0.43 1.44; Ti 0.26 -0.65 2.85; Ti -2.24 0.72 2.05; Ti 1.67 -0.06 -2.65; O -2.97 1.75 0.56; Sr -0.40 3.46 0.50; Ti 1.35 -3.08 -1.09"}}}, "+5": {"mean_from_its_crystal_eV": {"r²SCAN": -2.25, "r²SCAN+rVV10": -2.31, "PBEsol": -1.79}, "mean_from_the_free_atom_eV": {"r²SCAN": -10.18, "r²SCAN+rVV10": -10.67, "PBEsol": -10.94, "HSE06": -10.26, "DD-PBE0": -10.34}, "r²SCAN_lowest_sites": {"cell 1": {"from_its_crystal_eV": -2.18, "charge_correction_in_that_eV": 1.8, "film's_bonds_changed": {"broken": {"Sr–O": 46, "Ti–O": 14}, "made": {"Sr–O": 40, "Ti–O": 15}}, "neighbours_Å": "O 1.85, O 1.86, O 1.94, O 1.95, O 2.12, O 2.13", "guest's_Bader_charge_e": 2.86, "cell's_moment_μB": 1.0, "guest's_Hirshfeld_moment_μB": 0.45, "highest_filled_level": {"over_the_film's_valence_edge_eV": 1.49, "share_on_the_guest": 0.35}, "atoms_within_3.6_Å_of_the_guest_xyz": "O 0.13 1.75 0.60; O -1.21 0.22 -1.39; O 1.56 -0.49 1.04; O -1.26 -0.49 1.41; O 1.45 0.22 -1.53; O 0.01 -2.09 -0.41; Ti 1.56 -1.78 -1.38; Ti -1.06 0.29 3.17; Sr -2.44 -2.09 -1.21; Sr -1.07 3.12 -0.99; Sr 2.07 1.61 2.25; Ti 0.79 0.47 -3.44"}, "cell 2": {"from_its_crystal_eV": -2.33, "charge_correction_in_that_eV": 0.74, "film's_bonds_changed": {"broken": {"Sr–O": 52, "Ti–O": 25}, "made": {"Sr–O": 48, "Ti–O": 24}}, "neighbours_Å": "O 1.81, O 1.83, O 1.87, O 1.99, O 2.02, O 2.23", "guest's_Bader_charge_e": 3.04, "cell's_moment_μB": 1.0, "guest's_Hirshfeld_moment_μB": 0.14, "atoms_within_3.6_Å_of_the_guest_xyz": "O 0.58 0.84 -1.49; O 1.01 -1.52 -0.09; O -1.49 -0.91 -0.65; O 1.42 0.82 1.12; O -1.28 1.39 0.71; O -0.50 -0.63 2.07; Ti -2.93 0.55 -0.27; Ti 0.61 0.60 2.93; O -1.91 1.87 -1.73; Sr 3.33 -0.62 -0.13; Ti -0.97 0.89 -3.14; Sr -0.31 -2.82 -1.93; Ti -1.52 3.13 -0.11; Sr 0.97 -2.63 2.13; O -0.65 -0.86 -3.43"}}}, "+6": {"mean_from_its_crystal_eV": {"r²SCAN": -2.73, "r²SCAN+rVV10": -2.78, "PBEsol": -2.24}, "mean_from_the_free_atom_eV": {"r²SCAN": -10.65, "r²SCAN+rVV10": -11.13, "PBEsol": -11.39, "HSE06": -10.81, "DD-PBE0": -10.89}, "r²SCAN_lowest_sites": {"cell 1": {"from_its_crystal_eV": -2.3, "charge_correction_in_that_eV": 2.8, "film's_bonds_changed": {"broken": {"Sr–O": 45, "Ti–O": 14}, "made": {"Sr–O": 40, "Ti–O": 15}}, "neighbours_Å": "O 1.78, O 1.85, O 1.89, O 1.92, O 2.04, O 2.19", "guest's_Bader_charge_e": 3.11, "cell's_moment_μB": 0, "lowest_empty_level": {"over_the_film's_valence_edge_eV": 2.07, "share_on_the_guest": 0.34}, "atoms_within_3.6_Å_of_the_guest_xyz": "O 0.17 1.71 0.48; O -1.25 0.16 -1.36; O -1.20 -0.59 1.33; O 1.53 -0.54 1.02; O 1.37 0.02 -1.51; O 0.06 -2.13 -0.51; Ti 1.58 -1.99 -1.48; Ti -1.07 0.15 3.15; Sr 2.10 1.52 2.26; Sr -1.16 3.08 -1.08; Sr -2.45 -2.19 -1.25; Ti 0.78 0.34 -3.49"}, "cell 2": {"from_its_crystal_eV": -3.15, "charge_correction_in_that_eV": 1.29, "film's_bonds_changed": {"broken": {"Sr–O": 49, "Ti–O": 25}, "made": {"Sr–O": 49, "Ti–O": 23}}, "neighbours_Å": "O 1.80, O 1.81, O 1.88, O 1.94, O 2.06, O 2.19", "guest's_Bader_charge_e": 3.12, "cell's_moment_μB": 0, "atoms_within_3.6_Å_of_the_guest_xyz": "O 0.97 -1.51 -0.15; O 0.50 0.86 -1.51; O -1.56 -0.84 -0.62; O 1.37 0.86 1.06; O -1.39 1.32 0.75; O -0.47 -0.65 2.04; Ti 0.59 0.60 2.93; Ti -3.07 0.46 -0.15; O -2.08 1.78 -1.61; Ti -1.21 0.73 -3.07; Sr 3.34 -0.72 0.00; Ti -1.62 3.07 -0.02; Sr -0.34 -2.96 -1.86; Sr 0.87 -2.70 2.13; O -0.74 -0.99 -3.38"}}}}, "charges_with_no_value": {"+3": "In r²SCAN an electron lies in the film, away from the guest, in most or all of the cells."}, "doubts": ["Some of these results are doubtful; see the notes after them."], "notes_on_the_results": {"doubts": ["At charge 0 in cell 2, the state in HSE06 and DD-PBE0 has opposite spins on different atoms, but the structure was found without spin.", "At charge +2 in cell 1, in r²SCAN, r²SCAN+rVV10, PBEsol, HSE06 and DD-PBE0, an electron lies in the film, away from the guest.", "At charge +2 in cell 1, the state in r²SCAN, r²SCAN+rVV10, HSE06 and DD-PBE0 has a moment of about 0 μB, but the structure was found with 2.", "At charge +2 in cell 1, the program questions the state or energy in r²SCAN and r²SCAN+rVV10 (cancelled_moments).", "At charge +2, the cells' sites rank quite differently in PBEsol than in r²SCAN, so the mean there is probably too high, and its levels unsure.", "At charge +4 in cell 2, in r²SCAN, r²SCAN+rVV10, PBEsol and HSE06, an electron lies in the film, away from the guest.", "At charge +4 in cell 2, in DD-PBE0, much of the spin lies in the film, away from the guest.", "At charge +5 in cell 2, in r²SCAN, r²SCAN+rVV10, PBEsol, HSE06 and DD-PBE0, an electron lies in the film, away from the guest."]}, "run_times": ["the guest's starting places, by geometry alone, 2 runs: 5 s each on 4 vCPUs (AMD EPYC 9755).", "relaxations with a learned potential, and not DFT, 28 runs (106 atoms): 7 to 32 s each on one shared H100.", "relaxations at each charge, in r²SCAN at the searches' cutoff, in our DFT code, 2 runs (106 atoms): 325 to 348 s each on one H100.", "relaxations at each charge, in r²SCAN at the searches' cutoff, in our DFT code, 16 runs (106 atoms): 297 to 5,277 s each on 4 vCPUs (AMD EPYC 9755).", "relaxations of the film with the guest taken out, in r²SCAN at the searches' cutoff, in our DFT code, 9 runs (105 atoms): 402 to 2,208 s each on 4 vCPUs (AMD EPYC 9755).", "single points in r²SCAN, with the search for lower states, in our DFT code, 9 runs (105 atoms): 90 to 716 s each on 8 vCPUs (AMD EPYC 9755).", "single points in r²SCAN, then r²SCAN+rVV10, then PBEsol, with the search for lower states, in our DFT code, 16 runs (105 to 106 atoms): 117 to 947 s each on 8 vCPUs (AMD EPYC, AMD EPYC 9755).", "single points in HSE06, then DD-PBE0, with the search for lower states, in our DFT code, 2 runs (105 atoms): 17 to 21 s each on one H200.", "single points in HSE06, then DD-PBE0, with the search for lower states, in our DFT code, 14 runs (106 atoms): 19 to 111 s each on one H100.", "the free atom in r²SCAN, in our DFT code (1 atoms): 44 s on 8 vCPUs (AMD EPYC).", "the free atom in r²SCAN+rVV10, in our DFT code (1 atoms): 45 s on 8 vCPUs (AMD EPYC).", "the free atom in PBEsol, in our DFT code (1 atoms): 18 s on 8 vCPUs (AMD EPYC).", "the free atom in HSE06, in our DFT code (1 atoms): 46 s on 8 vCPUs (AMD EPYC).", "the free atom in DD-PBE0, in our DFT code (1 atoms): 68 s on 8 vCPUs (AMD EPYC 9755).", "the guest's own crystal, relaxed in r²SCAN, in our DFT code (1 atoms): 10 s on 8 vCPUs (AMD EPYC).", "the guest's own crystal, relaxed in r²SCAN+rVV10, in our DFT code (1 atoms): 9 s on 8 vCPUs (AMD EPYC).", "the guest's own crystal, relaxed in PBEsol, in our DFT code (1 atoms): 8 s on 8 vCPUs (AMD EPYC)."]}